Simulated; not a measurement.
{"material": "amorphous Al₃₅Si₃₅K₂₅Sr₅ oxide", "nominal_atomic_percent": {"Al": 14.58, "K": 10.42, "O": 58.33, "Si": 14.58, "Sr": 2.08}, "how_its_cells_were_made": "The learned potential PET-MAD-S 1.6 cooled 6 melts of about 97 atoms (starting temperature 3800 to 4400 K) at 83 to 97 K/ps, with its pressure corrected to DFT's, to 45% of their starting temperature, and then to 300 K in a few ps. VASP, in r²SCAN+rVV10 without spin, then relaxed each glass's atoms and volume at 0 K. Springs kept the hot anions from pairing. So fast a quench leaves more disorder than a real glass has, and the composition may really crystallise or unmix.", "cell": "Number 3 of 6. One cell's values scatter about the glass's.", "atoms_in_the_cell": {"Al": 14, "K": 10, "O": 56, "Si": 14, "Sr": 2}, "structure": {"method": "A learned potential's quench, last relaxed in r²SCAN+rVV10 by our DFT code.", "cubic_cell_side_angstrom": 11.649, "positions_angstrom": {"Al": [[5.17, 9.75, 5.59], [8.26, 11.36, 0.49], [11.54, 1.24, 5.13], [1.55, 10.19, 9.02], [10.83, 4.48, 2.49], [0.26, 4.17, 6.87], [11.34, 10.13, 6.6], [3.35, 2.21, 0.43], [2.47, 3.03, 5.08], [0.91, 9.69, 3.58], [3.86, 10.66, 2.98], [2.39, 1.17, 3.12], [2.07, 3.94, 10.74], [8.37, 10.47, 5.53]], "K": [[6.8, 9.22, 2.53], [9.57, 6.17, 11.23], [8.64, 3.0, 8.32], [4.12, 8.91, 11.18], [10.14, 7.76, 4.22], [7.11, 9.74, 8.66], [10.32, 7.34, 7.77], [4.94, 5.36, 8.55], [2.34, 7.04, 5.43], [7.73, 2.32, 2.52]], "O": [[8.44, 0.64, 10.64], [9.56, 3.84, 10.29], [10.85, 2.75, 5.54], [4.37, 10.72, 1.34], [5.24, 11.41, 10.58], [10.0, 3.71, 1.18], [3.07, 3.23, 3.38], [8.26, 0.53, 5.96], [10.39, 1.01, 8.74], [0.34, 9.49, 8.06], [6.44, 1.98, 7.39], [1.33, 8.05, 3.19], [0.67, 5.56, 7.91], [4.94, 1.69, 0.79], [3.8, 2.25, 5.91], [2.69, 7.27, 8.1], [6.88, 9.62, 5.75], [9.7, 4.48, 3.85], [9.49, 0.17, 1.65], [0.7, 7.17, 9.89], [2.08, 10.9, 3.0], [2.59, 5.28, 9.78], [2.3, 5.75, 2.59], [3.23, 9.86, 8.63], [8.51, 9.64, 0.26], [0.03, 0.32, 6.65], [5.09, 7.93, 9.02], [9.15, 8.44, 9.66], [1.51, 1.58, 4.58], [8.19, 3.15, 5.62], [0.69, 3.65, 2.59], [4.64, 9.51, 3.94], [10.5, 10.76, 10.57], [0.57, 9.58, 5.23], [10.91, 8.48, 0.0], [4.28, 8.59, 6.54], [1.59, 4.33, 5.72], [6.18, 1.65, 4.77], [10.19, 4.85, 6.49], [11.33, 6.19, 2.19], [1.48, 9.59, 10.74], [3.0, 2.48, 10.38], [2.2, 1.36, 1.42], [1.36, 0.32, 8.95], [10.67, 0.49, 3.91], [11.15, 10.0, 2.55], [0.59, 2.68, 7.84], [8.78, 10.27, 3.78], [4.71, 11.42, 6.12], [9.68, 9.7, 6.38], [6.76, 11.61, 1.24], [1.58, 7.44, 0.67], [4.03, 0.67, 3.72], [0.42, 3.98, 11.16], [10.87, 1.64, 11.24], [2.84, 3.92, 0.83]], "Si": [[9.66, 3.83, 5.33], [7.26, 1.79, 6.03], [0.76, 8.18, 11.13], [9.7, 9.29, 10.85], [1.67, 6.28, 8.9], [4.69, 1.1, 5.19], [1.17, 6.85, 2.15], [0.25, 1.15, 8.09], [5.33, 0.14, 0.48], [9.99, 0.65, 10.26], [3.9, 8.44, 8.1], [9.96, 11.04, 2.99], [2.19, 4.14, 2.34], [10.6, 3.32, 11.35]], "Sr": [[4.28, 0.86, 8.6], [0.57, 11.41, 0.7]]}}, "density": {"method": "The volume that VASP's r²SCAN+rVV10 gave after the learned potential's quench.", "known_error": "It was 4% from the measured density (root mean square) in 45 oxide glasses and dense films.", "caution": "Some of these results are doubtful; see the notes after them.", "g_per_cm3": 2.35, "notes_on_the_results": {"caution": ["In this cell, 8.8% of the volume lies over 2.2 Å from any atom, where another cell of this glass has 1%. Such holes can put the density, the conductivity and the dielectric constants far under a dense film's."]}}, "thermal_conductivity": {"method": "Calculated by the harmonic theory of Allen and Feldman, in r²SCAN+rVV10 without spin, by our plane-wave PAW DFT code. That relaxed the cell's atoms again at its volume, to 0.003 eV/Å, and found its force constants by perturbation theory, at 500 eV and Γ. They were interpolated to 4×4×4 wavevectors, with the long-ranged forces of the Born charges. A mode's diffusivity sums its couplings to the others by the heat flux, and we gave that sum's delta function a Gaussian's standard deviation of 1.3 meV, which is four spacings of the lower half of the modes. The modes have Bose–Einstein statistics, and the structure is frozen at every temperature. Anharmonicity, the long free paths of sound waves, any electrons' heat and a film's interfaces are left out.", "known_error": "It usually reads low, and it failed its check on films. For about 55 bulk oxide glasses at room temperature, it gave a median 0.8 of the measured value, and 0.65 to 1.1 for eight in ten. About a quarter of those were measured as diffusivities, which we multiplied by our own heat capacities. For 19 oxide and nitride films the median was 0.8 too, but that range was 0.5 to 1.6, and it predicted the changes between one laboratory's films no better than assuming none. In–Zn and In–Ga–Zn oxides read 0.45 to 0.75, and no oxide of Hf or Zr could be checked. Other temperatures are nearly unchecked, and the cold values can be much lower still, as Si₃N₄'s was at 100 K.", "cautions": ["Some of these results are doubtful; see the notes after them."], "at_300_k_w_per_m_k": 0.647, "along_x_y_and_z_at_300_k_w_per_m_k": [0.635, 0.643, 0.662], "by_temperature_w_per_m_k": {"100 K": 0.352, "150 K": 0.47, "200 K": 0.549, "250 K": 0.605, "300 K": 0.647, "400 K": 0.702, "500 K": 0.735, "600 K": 0.757}, "notes_on_the_results": {"cautions": ["In this cell, some interpolated modes away from Γ are imaginary, and are left out."]}}, "dielectric_response": {"method": "Perturbation theory in r²SCAN+rVV10 by our DFT code, on a shifted 2×2×2 mesh, with the ions' part from the harmonic modes at Γ. One soft mode can dominate that part in a cell.", "known_error": "These weren't themselves checked against measurements. In 356 oxide cells both constants were a median 2% above those of a method in VASP, whose static constant erred by about 25% against measured oxides. That one was 1.6 to 1.8 times too high for five of nine films with much La or Zr, and only 0.4 to 0.6 of the four highest measured constants, those of Nb₂O₅, SrTa₂O₆, LaLuO₃ and a bismuth borate.", "electronic_dielectric_constant": 2.2, "static_dielectric_constant": 6.99, "mean_born_charges_e": {"Al": 2.48, "K": 1.16, "O": -1.64, "Si": 2.92, "Sr": 2.36}}, "run_times": ["r²SCAN+rVV10 relaxation, perturbation theory with a field and Allen–Feldman sums in our DFT code (96 atoms): 846 s on 16 vCPUs (AMD EPYC)."]}